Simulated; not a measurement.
{"formula": "Sc2Pd3Ga", "space_group": "P-3m1", "property": "orbital make-up of the electronic states", "method": {"name": "r²SCAN, with Löwdin's projections of the states", "program": "our DFT code", "known_error": "In our tests on 61 crystals, our DFT code and VASP agreed within 0.05 eV on a centre and 1 point on a share nine times in ten, but another choice of orbitals often changes a share by 10 to 60% of itself, and typically moves a centre by 0.1 eV, or by 0.3 for an early metal's d and 0.7 for a metal's p."}, "notes": ["Our DFT code projects the states on free atoms' orbitals, made orthogonal by Löwdin's method, and our own script averages over energy, so counts and shares are approximate.", "A shell's centre is the mean energy of the middle 80% of its filled states, over all its element's atoms, and its marks are the means around their 10% and 90% points. Its count includes its share of the bonds, so a formally empty shell has one too.", "Energies are from the Fermi level, and states are counted down to −12 eV, or −17 for Sc 3d, Ga 4s and Ga 4p. A shell may have gaps between its marks, so its centre is a mean and needn't be a level. Weight in a distant band can pull a mark far out, and the centre too.", "Densities of states are of both spins, and are converged to about 5%, except beside narrow peaks and in dips. Those at the Fermi level are averaged over about 0.1 eV, so beside a steep edge they take in its tail.", "The rest of the states lies in shells that aren't named, such as most elements' outer s, or in no orbital, as between the atoms. Most metals' empty p shells aren't projected on, so their neighbours' counts and shares take in part of that weight.", "The d shell of Sc is wide enough to take in part of the neighbours' states, so its weight in the filled states and at the Fermi level can be too high."], "structure": {"cell": {"a": 4.548, "c": 11.104}, "sites": [["Sc", "1a", 0, 0, 0], ["Sc", "1b", 0, 0, 0.5], ["Sc", "2d", "1/3", "2/3", 0.1796], ["Pd", "2c", 0, 0, 0.2536], ["Pd", "2d", "1/3", "2/3", 0.4249], ["Pd", "2d", "1/3", "2/3", 0.9132], ["Ga", "2d", "1/3", "2/3", 0.6663]], "relaxed_in": "r²SCAN", "starting_structure": "a calculated one from the Alexandria database"}, "values": {"filled_shells": {"Sc 3d": {"electrons_per_atom": 1.7, "centre_eV": -2.68, "lower_mark_eV": -5.0, "upper_mark_eV": -0.3}, "Pd 4d": {"electrons_per_atom": 9.3, "centre_eV": -3.66, "lower_mark_eV": -4.8, "upper_mark_eV": -2.4}, "Ga 4s": {"electrons_per_atom": 1.2, "centre_eV": -6.86, "lower_mark_eV": -8.4, "upper_mark_eV": -1.8}, "Ga 4p": {"electrons_per_atom": 2.5, "centre_eV": -3.08, "lower_mark_eV": -5.4, "upper_mark_eV": -0.4}}, "states_at_the_fermi_level_per_eV_per_atom": 0.54, "mean_states_per_eV_per_atom_in_ranges_from_the_fermi_level": {"−1.5 to 0 eV": 0.45, "−0.3 to 0 eV": 0.46, "0 to 0.3 eV": 0.58, "0 to 1.5 eV": 0.65}, "shares_at_the_fermi_level_percent": {"Sc 3d": 41, "Pd 4d": 22, "Ga 4p": 18, "Ga 4s": 2, "the rest": 18}, "states_at_the_fermi_level_per_eV_per_atom_of_its_element": {"Sc 3d": 0.66, "Pd 4d": 0.24, "Ga 4s": 0.051, "Ga 4p": 0.57}}, "ground_state": {"method": "r²SCAN", "program": "our DFT code", "energy_above_hull_meV_per_atom": 24, "magnetic_order": "none"}, "notes_on_the_results": {"notes": ["Within 1.5 eV of the Fermi level the density of states, per eV and atom and averaged over about 0.1 eV, is highest (0.92) at +1.05 eV. It stays above half of that from +0.63 to +1.43 eV. Within 1.5 eV of the Fermi level it is lowest (0.22) at −1.40 eV."]}, "run_times": {"this_property": ["Our DFT code, r²SCAN single point with density of states (12 atoms, 324 k-points, 1,734-point k-mesh for the density of states): 25 s on 16 vCPUs (AMD EPYC)."]}}